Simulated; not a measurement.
{"property": "core-level binding energies and their shifts (XPS)", "surface": "β-Si₃N₄(0001) with 6.0 NH₂ and 6.0 NH per nm²", "species": "S (sulfur atom), adsorbed whole. It is bonded to 1 N of the surface. It accepts 2 hydrogen bonds.", "structure_from": "r²SCAN+rVV10 in our DFT code relaxed it, after a search with a learned potential. It's the lowest structure found in which the adsorbate stays whole, but the search also met a lower product of a reaction. In that functional it lies at -1.92 eV from the clean slab and the free adsorbate.", "series": ["Core levels after adsorption of single atoms on β-Si₃N₄(0001) with 6.0 NH₂ and 6.0 NH per nm², changing the element", "Core levels after adsorption of S on the metals, nitrides and oxides that meet in selective deposition, changing the surface"], "slab": "The slab was cut from the bulk crystal, with five atomic planes. Its lowest layers are held at the bulk's places, and their cut bonds are capped with H. Its top was annealed with the learned potential PET-MAD-S 1.6, and r²SCAN+rVV10 then chose among several forms. Here its cell has 45 Si, 69 N, 45 H and S in all, on 1.50 nm², which makes 0.67 of the added species per nm². The crystal's own narrow channels run straight through the slab, to its held back.", "definition": "A binding energy is the energy that takes one electron out of that atom's core shell, with the other electrons relaxed and the nuclei held, as in the main line of an X-ray photoelectron spectrum (XPS). It counts from the clean face's vacuum level, with the substrate's own lines held where they are on the clean face, as spectra are aligned in practice. A measured spectrum counts from the sample's Fermi level, and so lies several eV lower, so it's the distances between the lines here, the substrate's included, that compare with one. A shift is this line less the other, so that a positive one is a higher binding energy. Its initial-state part is the change in the depth of the shell's Kohn–Sham level without a hole, and its final-state part is the rest, which is negative where the hole is better screened. Satellites, multiplets and vibrations are left out.", "method": "Plane-wave PAW DFT in VASP 6.6.1, in r²SCAN, HSE06 and PBEsol, all on that one structure, with a cutoff of 450 eV, real-space projectors, Gaussian smearing of 0.05 eV, the Γ point, and the Coulomb kernel cut off across the vacuum. The PAW files are Si_GW, N_GW, H and S_GW. Each energy is the difference of two self-consistent total energies, with and without the hole (ΔSCF). The hole is spherical and has no spin, and the rest of the core is frozen. The runs have no spin. The electron leaves the slab. Our own classical correction turns the thin slab, with a hole in every cell, into a thick solid with one hole. It treats the hole as a charge in a layered dielectric (after Komsa and Pasquarello, Phys. Rev. Lett. 110, 095505, 2013), whose permittivity is the slab's own answer to a field in r²SCAN. With a hole the bands' fillings are held, with few or no empty bands, so VASP's warnings of too few bands and of their order are expected. The energy is minimised until a step gains under 3 meV, or for at most 16 steps (twice, if those still gain over 30), in PBEsol from the ground state's orbitals, and then in each other functional from the last one's. That aims at the state which grows out of the ground state, though where the hole pulls an empty level down, electrons can drift into it. Charges are Bader's, from critic2, and count the hole's own. They're only a rough guide to a shift, since a hole makes its atom's basin swell, and the border between two atoms of one element moves easily. So a species' gain of Bader electrons overstates what the hole draws from the slab, most of all where its atom is bonded to the surface. A bond here is a distance within about 0.4 Å of the sum of two covalent radii.", "scale": "The calculation gives only differences, so each functional is made to match one measured line of each element, which no shift depends on: S 2p3/2 at 170.2 eV in H2S gas (as given by Jolly, 1980); N 1s at 405.52 eV in NH3 gas (as given by Jana and Herbert, 2023); Si 2p3/2 at 107.1 eV in SiH4 gas (our estimate from the 107.3 eV that Ozaki et al., 2016 give for Si 2p, which we take for the doublet's centre).", "known_errors": "Our lab check was on OH, water and small molecules on oxides, half of them on TiO₂. r²SCAN missed 14 measured shifts between two lines of one element in one sample by 0.30 eV on average, or 11% of their mean size (HSE06 by 0.31 eV and PBEsol by 0.29 eV), and by 1.1 at most, and had the right sign in 14 of the 14 of 0.2 eV or more. It missed 4 distances between lines of unlike elements by 0.34 eV on average, or 0.16% (HSE06 by 0.26 eV and PBEsol by 0.53 eV), and by 0.5 at most. That met our own marks. It had no case like this one, with such a species on this sort of substrate, so these values' errors may be larger. On the molecules by which we chose the PAW files, r²SCAN's shifts differed on average from those of all-electron PySCF, whose whole core relaxes, by 0.29 eV for S (6%; 6 molecules; 0.05 eV in the final-state part alone), 0.04 eV for N (1%; 8 molecules; 0.02 eV in the final-state part alone) and 0.18 eV for Si (7%; 6 molecules; 0.11 eV in the final-state part alone). In tests on a few insulators and semiconductors, a line moved by 0.03 eV on average and 0.16 at most with the holes twice as far apart, at the same coverage (21 holes, in PBEsol); by 0.03 eV on average and 0.10 at most with a thicker slab (9 holes, in PBEsol); by 0.01 eV on average and 0.08 at most with a finer k-mesh (15 holes, in PBEsol); by 0.03 eV on average and 0.13 at most with a cutoff of 600 eV and exact projectors (9 holes, in r²SCAN). Between our thin slabs of one compound, the distance of the substrate's own lines from each other varies by up to about 0.4 eV (0.7 in SrTiO₃). No shift of a surface species from a free molecule was checked against measurements, and such a one also has the error of the face's vacuum level. The lines are for this coverage, and include the field of the species in the other cells. In three PBEsol tests outside metals, a quarter of the coverage moved a line by 0.14 to 0.37 eV, or 14 to 27% of the species' change to the vacuum level. A line also depends on its structure: bonds 0.02 Å shorter moved one molecule's Hf 4f by 0.22 eV.", "substrate": {"about": "Its own lines are of a hole on one atom near the clean slab's middle, which is only 4 Å under its outermost atoms, moved by their initial-state shifts to the mean of that element's atoms there.", "binding_energy_eV": {"Si 2p3/2": {"r²SCAN": 104.67, "HSE06": 104.68, "PBEsol": 104.55}, "N 1s": {"r²SCAN": 400.42, "HSE06": 400.44, "PBEsol": 400.55}}, "standard_deviation_of_those_atoms'_levels_in_r²SCAN_eV": {"Si": 0.05, "N": 0.1}, "electronic_permittivity_in_the_slab's_middle_in_r²SCAN": 4.1, "change_of_the_vacuum_level_from_the_clean_face's_in_r²SCAN_eV": 0.88}, "lines": [{"line": "S 2p3/2", "atom": "S1", "which_is": "S, bonded to N of the surface", "atoms_like_it_with_itself": 1, "bond_lengths_ang": {"surface N": [1.82]}, "hydrogen_bonds": ["accepted from N, 2.65 Å from the H", "accepted from N, 2.63 Å from the H"], "height_over_the_clean_face's_outermost_heavy_atom_ang": 1.5, "binding_energy_eV": {"r²SCAN": 165.14, "HSE06": 165.2, "PBEsol": 165.23}, "shifts": [{"from": "free H2S's S bonded to 2 H", "eV": {"r²SCAN": -5.06, "HSE06": -5.0, "PBEsol": -4.97}, "initial-state_part_in_r²SCAN_eV": -2.79, "final-state_part_in_r²SCAN_eV": -2.27}], "in_r²SCAN": {"bader_charge_without_and_with_the_hole_e": [-0.31, 0.09], "species'_gain_of_bader_electrons_with_the_hole": 0.59, "correction_for_the_hole's_images_already_included_eV": 2.2}}, {"line": "N 1s", "atom": "N2", "which_is": "surface N bonded to 2 H and Si, and to S of the species", "atoms_like_it_with_itself": 1, "bond_lengths_ang": {"H": [1.02, 1.03], "Si": [1.82], "species S": [1.82]}, "hydrogen_bonds": ["donated to N, 1.95 Å from the H"], "height_over_the_clean_face's_outermost_heavy_atom_ang": 0.0, "binding_energy_eV": {"r²SCAN": 404.05, "HSE06": 404.04, "PBEsol": 404.0}, "shifts": [{"from": "the substrate's own line", "eV": {"r²SCAN": 3.63, "HSE06": 3.6, "PBEsol": 3.45}, "initial-state_part_in_r²SCAN_eV": 3.07, "final-state_part_in_r²SCAN_eV": 0.56}], "in_r²SCAN": {"bader_charge_without_and_with_the_hole_e": [-1.46, -1.4], "correction_for_the_hole's_images_already_included_eV": 2.09}}], "agreement_of_the_functionals": {"shifts_whose_sign_they_agree_on": 2, "shifts_whose_sign_they_disagree_on": 0, "their_mean_span": "0.14 eV, or 3% of the shifts' mean size"}, "clean_face's_top_atoms'_binding_energies_in_r²SCAN_eV": ["N bonded to 2 H and Si, 0.0 Å deep: 402.16", "N bonded to H and 2 Si, 1.5 Å deep: 400.95", "N bonded to 3 Si, 1.2 Å deep: 400.59", "N bonded to 3 Si, 2.9 Å deep: 400.64"], "structure": {"about": "In Å, with z along the outward normal. The atoms with lines are numbered, and the rest of the species and the slab's nearest atoms follow.", "cell_ang": [[13.158, 0.0, 0.0], [-6.579, 11.395, 0.0], [0.0, 0.0, 20.0]], "atoms": ["S1 0.00 0.00 0.00", "N2 0.05 1.10 -1.45", "H -0.48 1.94 -1.23", "H 1.01 1.41 -1.65", "Si -0.59 0.28 -2.95", "H 1.68 -1.66 -1.15", "H -1.87 -1.72 -0.74", "N 0.15 -1.23 -2.98", "N 1.95 2.52 -2.95", "N -2.26 0.10 -2.75", "H -0.09 -1.82 -2.19", "H 1.67 3.28 -2.33", "N -0.05 1.11 -4.36", "H -2.00 3.29 -2.12", "N -2.28 2.82 -2.97", "Si 0.96 2.51 -4.36", "N -2.42 -2.25 -1.41"]}, "run_times": ["the ground state of a slab in VASP, in PBEsol and then r²SCAN and then HSE06, with its answer to a field (160 atoms): 1,048 s on 16 vCPUs (AMD EPYC).", "a core hole of a slab in VASP, in PBEsol and then r²SCAN and then HSE06, 2 runs (160 atoms): 597 to 706 s each on 16 vCPUs (AMD EPYC, Intel Xeon)."]}